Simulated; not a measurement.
{"formula": "Ba2Ir0.467Sn0.533O4", "space_group": "I4/mmm", "property": "random alloy", "of": {"alloy": "Ba2Ir1-xSnxO4", "x": 0.533}, "method": {"name": "r²SCAN on a special quasirandom cell of 105 atoms, at 0 K and without the entropy of mixing; the gap is HSE06's without spin–orbit coupling, from that cell's highest filled level to its lowest empty one", "program": "The DFT code, and icet 4.0 for the arrangement", "known_error": "In our one test on a magnet of a 4d or 5d metal HSE06's gap was about 2 eV wider than the measured one, and in 44 magnetic insulators of 3d metals it missed by 0.7 eV on average."}, "notes": ["The gap is that of one small arrangement, whose outermost levels may lie on a few atoms, so it can differ in a larger cell.", "In our tests two codes' mixing energies differed by up to 1.3 meV per atom, which here would be 0.04 eV in the interaction parameter.", "Without a U, r²SCAN's gap in a compound with moments on an open d shell can be several times too narrow, or missing.", "HSE06 can hold up the moments of an open d shell, and open a false gap in a compound that is really a metal, or make a real gap far too wide.", "r²SCAN can choose the wrong magnetic order for an end member, or give one to a crystal that really has none.", "Spin–orbit coupling is left out, though it is strong on Ir, and can change or remove the moments, and with them the order and any gap.", "The cell has only 15 shared sites, so it is a rough stand-in for a random alloy.", "The distances are means over each shared site's 6 nearest atoms.", "The formation energy is relative to bcc Ba, fcc Ir, grey Sn and O₂ molecules."], "values": {"band_gap_eV": 1.28, "mixing_energy_meV_per_atom": 0.8, "interaction_parameter_eV_per_shared_site": 0.023, "formation_energy_eV_per_atom": -2.384, "net_spin_moment_μB_per_atom": 0.07, "mean_sizes_of_spin_moments_in_atomic_spheres_μB": {"Ir": 0.46}, "density_g_per_cm3": 7.3, "volume_Å3_per_atom": 15.98, "volume_above_vegards_law_percent": 0.3, "mean_nearest_neighbour_distances_Å": {"Ir–O": 2.03, "Sn–O": 2.07}}, "structure": {"cell": {"a": 4.104, "c": 13.285}, "sites": [["Ba", "4e", 0, 0, 0.3547], [{"Ir": 0.467, "Sn": 0.533}, "2a", 0, 0, 0], ["O", "4c", 0, 0.5, 0], ["O", "4e", 0, 0, 0.1544]], "relaxed_in": "r²SCAN", "starting_structure": "one between the relaxed Ba2IrO4 and Ba2SnO4, both begun in the structure of Ba2IrO4, which is a calculated one from the Materials Project"}, "ground_state": {"method": "r²SCAN", "program": "dft", "energy_above_hull_meV_per_atom": 7}, "notes_on_the_results": {"notes": ["By a learned potential, Ba2IrO4 would distort in this structure and gain 1 meV per atom. Its energy and volume leave that out, while the alloy's cell was free to distort, so the mixing energy may be too low, and the departure from Vegard's law may be the distortion's.", "Among measured and predicted phases the hull is of Ba2SnO4 (I4/mmm), Ba5Ir2O9 (P321) and Ba4Ir3O10 (Cmce), and lies 6 meV per atom below the end members in this structure, from which the mixing energy is taken.", "The cell's spins were started in the ferromagnetic order that was found for Ba2IrO4. No other start was tried, so a lower state may exist, and a real alloy's spins may be disordered. The mixing energy is taken from each end member's own lowest state, which for Ba2SnO4 has no moments.", "The structure is the supercell's average, in Ba2IrO4's symmetry, and the atoms lie up to 0.10 Å from its sites. A learned potential took the relaxation's first steps, and DFT finished it."]}, "run_times": {"this_property": ["r²SCAN single point, 14 runs: from 4 s (7 atoms, 243 k-points, light settings) to 15 s (7 atoms, 1,152 k-points, spin-polarised) on 4 vCPUs (AMD EPYC), summing to 1.7 min.", "r²SCAN single point, 6 runs (spin-polarised): from 7 s (14 atoms, 144 k-points, light settings) to 27 s (14 atoms, 576 k-points) on 16 vCPUs (AMD EPYC), summing to 85 s.", "r²SCAN relaxation, 8 runs (spin-polarised): from 8 s (7 atoms, 400 k-points, 5 steps) to 68 s (28 atoms, 288 k-points, 3 steps) on 16 vCPUs, summing to 4.0 min.", "r²SCAN single point with band energies (7 atoms, 1,152 k-points, bands at 184 k-points, spin-polarised): 17 s on 16 vCPUs (AMD EPYC).", "r²SCAN single point with density of states (7 atoms, 147 k-points, 1,176-point k-mesh for the density of states, spin-polarised): 54 s on 4 vCPUs (AMD EPYC).", "r²SCAN+SOC single point with density of states (7 atoms, 147 k-points, 1,176-point k-mesh for the density of states): 19 s on 16 vCPUs (AMD EPYC).", "The learned potential PET-MAD, first guess at the structure, which DFT may not use (7 atoms): 10 s on 4 vCPUs (Intel Xeon).", "r²SCAN single point, 2 runs (7 atoms): 8 s (72 k-points, spin-polarised) and 10 s (400 k-points) on 4 vCPUs (Intel Xeon).", "r²SCAN single point (105 atoms, 4×4×4 k-mesh, spin-polarised): 25 min on 16 vCPUs (Intel Xeon).", "r²SCAN relaxation (7 atoms, 72 k-points, 5 steps): 8 s on 4 vCPUs (Intel Xeon).", "r²SCAN relaxation (105 atoms, 3×3×3 k-mesh, spin-polarised, 8 steps): 10 min on 16 vCPUs (AMD EPYC).", "r²SCAN single point with band energies, 3 runs (7 atoms, 72 k-points): from 7 s (bands at 14 k-points) to 12 s (bands at 61 k-points) on 4 vCPUs (Intel Xeon), summing to 26 s.", "r²SCAN single point with band energies, 2 runs (105 atoms, 4×4×4 k-mesh, spin-polarised): 21 min (bands at 23 k-points) and 42 min (bands at 68 k-points) on 16 vCPUs (Intel Xeon).", "The learned potential PET-OMat, relaxations of the shaken end members, with the choice of their supercell (105 atoms): 53 s on 4 vCPUs (Intel Xeon).", "icet and the learned potential PET-OMat, search for a special quasirandom structure, and its relaxation to start DFT from (105 atoms): 33 s on 4 vCPUs (Intel Xeon).", "r²SCAN relaxation, unconverged, 2 runs (105 atoms, 3×3×3 k-mesh, spin-polarised, 6 steps): 13 to 14 min each on 16 vCPUs (AMD EPYC).", "HSE06 single point with band energies (105 atoms, 4 k-points, bands at 2 k-points, spin-polarised): 8.5 min on 32 vCPUs (Intel Xeon).", "Together these used 40 vCPU-hours.", "Of these, the runs added for a random alloy's supercell (methods run: r²SCAN, a learned potential, HSE06) used 40 vCPU-hours.", "A calculation may also rest on runs that weren't added for it.", "Its runs, timed or not, include those on its pure end members."]}}